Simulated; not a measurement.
{"formula": "Nd3Ga3Ge2O10S3", "space_group": "P-62c", "property": "relaxed structure and ground state", "method": {"name": "r²SCAN+rVV10", "program": "our DFT code", "in_general": "The crystal is relaxed with density functional theory in our DFT code, a plane-wave PAW code, using r²SCAN+rVV10, with spin. That is r²SCAN, a meta-GGA functional, with the nonlocal rVV10 term for dispersion forces. DFT starts from a learned potential's guess (PET-MAD or PET-OMat) where that lies near the starting structure, and from the starting structure too where the guess goes far. A few collinear magnetic orders are tried wherever a moment survives, and the relaxation keeps the starting symmetry unless such an order lowers it. All this is at 0 K, for perfectly ordered crystals, without zero-point energy, spin–orbit coupling or a Hubbard U.", "caveats": ["Holding 4f in the core leaves false steps in formation energy. Beyond La's own error against measurement, our sesquioxides in plain r²SCAN are bound too weakly by 0.4 eV for each Pr, 0.25 for Nd and 0.1 for Sm, and too strongly by up to 0.1 for Tb to Er and 0.2 for Tm.", "The steps are smaller in alloys. The energy above competing phases mostly cancels these steps. A frozen 4f shell overstates the lanthanides' contraction. In our r²SCAN tests against measured cells, insulators' volumes were typically 2% too large with Pr or Nd and 1 to 2% too small with Dy to Tm, against 0.5% too large with Y, La or Lu.", "The starting structure is from Yan et al., Dalton Transactions, 2025, doi:10.1039/d5dt01100k, with one misprinted coordinate corrected.", "Our PAW files hold the 4f electrons of Nd in the core, as those of a trivalent ion, so its 4f moments and levels are left out unless a method treats that shell by name."]}, "notes": ["Nd is calculated as trivalent, with its 4f electrons held in the core, so their moment and levels are left out. Its PAW file is pslibrary's, regenerated by Quantum ESPRESSO 7.5's atomic code with an added f projector that was set by agreement with VASP.", "Holding 4f in the core leaves false steps in formation energy. Beyond La's own error against measurement, our sesquioxides in plain r²SCAN are bound too weakly by 0.4 eV for each Pr, 0.25 for Nd and 0.1 for Sm, and too strongly by up to 0.1 for Tb to Er and 0.2 for Tm. Gd's and Lu's, with 4f in the valence, are 0.15 and 0.2 too weak on that scale. The steps are smaller in alloys. The energy above competing phases mostly cancels these steps. A frozen 4f shell overstates the lanthanides' contraction. In our r²SCAN tests against measured cells, insulators' volumes were typically 2% too large with Pr or Nd and 1 to 2% too small with Dy to Tm, against 0.5% too large with Y, La or Lu."], "values": {"volume_Å3_per_atom": 15.16, "density_g_per_cm3": 5.44, "formation_energy_eV_per_atom": -2.399, "band_gap_eV": 3.75, "magnetic_order_without_4f_moments": "none"}, "structure": {"cell": {"a": 10.014, "c": 7.333}, "sites": [["Nd", "6h", 0.0316, 0.3851, 0.25], ["Ga", "6g", 0.8085, 0, 0], ["Ge", "4f", "1/3", "2/3", 0.0055], ["O", "2c", "1/3", "2/3", 0.25], ["O", "6g", 0.1779, 0, 0], ["O", "12i", 0.1591, 0.5022, 0.5378], ["S", "6h", 0.0193, 0.6891, 0.25]], "relaxed_in": "r²SCAN+rVV10", "starting_structure": "a measured one, from a paper's table", "before_relaxation": {"space_group": "P-62c", "cell": {"a": 10.068, "c": 7.38}, "sites": [["Nd", "6h", 0.0252, 0.3821, 0.25], ["Ga", "6g", 0.8088, 0, 0], ["Ge", "4f", "1/3", "2/3", 0.0101], ["O", "2c", "1/3", "2/3", 0.25], ["O", "6g", 0.1778, 0, 0], ["O", "12i", 0.1594, 0.5029, 0.5357], ["S", "6h", 0.0183, 0.6896, 0.25]]}}, "notes_on_the_results": {"notes": ["Relaxed Nd₃Ga₃Ge₂O₁₀S₃: space group P-62c, 42 atoms in the primitive cell, 15.16 Å³ per atom, 5.44 g/cm³", "Neighbours: Nd has 7 O at 2.33 to 2.93 Å and 2 S at 3.11 Å [1 more S at 3.85 Å]. Ga has 2 O at 1.85 Å (113° apart) and 2 S at 2.25 Å [GaO₂S₂ tetrahedron, angles 105 to 113°]. Ge has 4 O (3 at 1.73 and 1 at 1.79 Å) [GeO₄, with angles of 101 and 117°]. O1 has 2 Ge at 1.79 Å (180° apart) and 3 Nd at 2.93 Å. O2 has 2 Ga at 1.85 Å (127° apart) and 2 Nd at 2.67 Å. O3 has 1 Ge at 1.73 Å and 2 Nd at 2.33 and 2.44 Å. S has 2 Ga at 2.25 Å (109° apart) and 2 Nd at 3.11 Å. The shortest Ga–Ga distance is 3.32 Å, Nd–Ge 3.43 Å, Nd–Ga 3.58 Å, Ge–Ge 3.59 Å and Nd–Nd 3.71 Å.", "Formation energy: −2.399 eV per atom, from double hcp Nd (space group P6_3/mmc), α-Ga (space group Cmce), Ge (space group Fd-3m), O₂ molecules and orthorhombic S₈ (space group Fddd).", "Magnetism: no moments survive from a start with parallel spins. Nd's 4f moment is left out, since its 4f electrons are held in the core.", "Band gap (r²SCAN+rVV10): 3.75 eV. Whether it is direct is left open, since the calculated cell is nearly 2 copies of a smaller one, whose bands it folds together."]}, "run_times": {"this_calculation": ["The learned potential PET-OMat, first guess at the structure, which DFT may not use (42 atoms): 10 s on 4 vCPUs (Intel Xeon).", "Our DFT code, r²SCAN+rVV10 single point, 2 runs (42 atoms): 13 s (80 k-points) and 61 s (36 k-points, spin-polarised) on 16 vCPUs.", "Our DFT code, r²SCAN+rVV10 relaxation (42 atoms, 36 k-points, 6 steps): 19 s on 16 vCPUs (AMD EPYC).", "Our DFT code, r²SCAN+rVV10 single point with band energies, 2 runs (42 atoms, 36 k-points): 19 s (bands at 24 k-points) and 28 s (bands at 12 k-points) on 16 vCPUs (AMD EPYC).", "Together these used 38 vCPU-minutes."]}}